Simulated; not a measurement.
{"material": "amorphous Si₁O₀.₈N₀.₈ on Si", "family": "amorphous insulators on silicon, germanium and other cubic channels", "design": {"channel": "Si", "host": "Si", "guest": null, "share": 0.5, "nitrogen": 0.5}, "what": "band alignment of amorphous Si₁O₀.₈N₀.₈ and Si(001), as the mean of 10 stacks", "method": "A stack is periodic, with two abrupt interfaces on Si(001), and has no native oxide, interlayer, hydrogen or fixed charge. The insulator has just enough extra anions to take the electrons of the faces' cut bonds. The insulator was melted and quenched between the faces by the learned potential PET-MAD, with every mass set to 25 u, under restraints that keep the channel whole, its back bonds free of anions, the anions apart and the film unpolarised. Then r²SCAN relaxed it for up to about eight steps at one k-point, with the channel's inner planes held, and lined up the two sides by the potentials at their atoms. The insulator's edges are medians over 5 cells of the glass alone, which PET-MAD quenched and r²SCAN relaxed. They are from PBE0 with 1/ε∞ of exact exchange, in one snapshot of PET-MAD's zero-point and 300 K vibrations. The channel's edges are HSE06's at r²SCAN's lattice, with the valence edge raised as spin–orbit coupling raises r²SCAN's. The code is our DFT code, but for the channel's lattice and spin–orbit shift and the glass's ε∞, which are VASP's. The optical permittivity is from r²SCAN in VASP.", "check_against_measurements": {"summary": "This method failed its check, against internal photoemission from one group on 12 channels and photoemission from seven groups on silicon. Between channels, a change in the insulator's conduction edge over the channel's valence edge was 0.68 eV off (root mean square), where 0.5 was allowed and predicting no change gives 0.70. A change of insulator was 0.69 eV off for electrons, against 0.64, and 0.87 for holes, against 0.92. Without silica, both were about twice as far off as predicting no change. Against internal photoemission, the conduction edges of insulators other than silica lay 0.5 eV too low on silicon, on average, and 0.5 eV too high on germanium. Barriers for holes were 0.7 eV too high on average, and Al₂O₃'s and HfO₂'s on silicon 0.9 to 2.3 eV too high. Nine of the alloy channels weren't compared, SiGe among them. The channel's gap, which the barrier for electrons subtracts, is unchecked, as are the density, the permittivity and the bonds.", "properties": {}}, "caveats": ["The potential feels no long-range field, and it sets where the ions near the interface end up, and so the interface's dipole. Melting eight pairs again in r²SCAN moved their mean barriers by up to 0.7 eV, and the standard errors leave that out.", "A stack has a gap if r²SCAN gives it over 0.3 eV at its one k-point. The others are averaged in, and the mean is unsound if they are the majority.", "By our own rule, a cell is partly crystallised if its cations' strongest Bragg peak is over half a perfect crystal's. Glassy ones have 0.15 to 0.4 of it, and some lie between.", "The hybrid's gaps of these glasses can miss those of real films by about 2 eV either way. Silica's is 9.9 eV against a measured 8.9 (Afanas'ev and Stesmans, 2000)."], "against_photoemission": "This very pair wasn't compared. In the check's SiO₂ on Si, the insulator's conduction edge over the channel's valence edge is 0.11 eV below the median of 3 series of measurements (whose values span 0.2 eV), and the barrier for holes is 1.13 eV above the median of 5 series of measurements (whose values span 0.5 eV). Nitrogen moves the valence edge, and this design may miss by another amount.", "percent_of_stacks_with_a_gap": 20.0, "channel_gap_ev": 1.117, "values": {"electron_barrier_ev": null, "hole_barrier_ev": null, "insulator_gap_ev": 6.428, "density_g_cm3": 2.489, "optical_permittivity": 2.884}, "standard_errors_of_sampling": {"electron_barrier_ev": 0.221, "hole_barrier_ev": 0.239, "insulator_gap_ev": 0.047, "density_g_cm3": 0.036, "optical_permittivity": 0.039}, "standard_deviation_between_stacks_ev": 0.643, "with_the_glass_edges_from": {"r2scan": {"electron_barrier_ev": null, "hole_barrier_ev": null}, "hse06": {"electron_barrier_ev": null, "hole_barrier_ev": null}, "dielectric_dependent_pbe0_at_rest": {"electron_barrier_ev": null, "hole_barrier_ev": null}}, "partly_crystallised_but_counted_with_the_rest": {"stacks": "0 of 10", "cells_of_the_glass": "0 of 5"}, "definitions": "The barrier for holes is the channel's valence edge less the insulator's, and that for electrons is the insulator's conduction edge less the channel's. By our own rule, the glass's valence edge passes over one filled level for every 20 anions, which in oxides usually puts it 0.2 to 0.7 eV under the highest, and with nitrogen can put it further. Its conduction edge passes over up to as many empty levels that are spread over fewer than ten atoms.", "notes_on_the_results": {"why_null": "Most of this design's stacks have no gap, so charge can cross their interfaces and pin the line-up. The mean barriers are left null, as are those of each stack with no gap."}, "run_times": ["r²SCAN and HSE06 on the channel's crystal in our DFT code (8 atoms): 26 s on 16 vCPUs (Intel Xeon).", "melt, quench and vibrations of the glass with PET-MAD, 6 runs (125 atoms): 1,807 to 3,124 s each on 4 vCPUs (AMD EPYC).", "r²SCAN relaxation of the glass in our DFT code, 5 runs (125 atoms): 89 to 434 s each on 16 vCPUs (AMD EPYC).", "levels of the glass in our DFT code, once with HSE06 and twice with dielectric-dependent PBE0, 5 runs (125 atoms): 281 to 481 s each on 16 vCPUs (AMD EPYC, Intel Xeon).", "r²SCAN relaxation of the glass in our DFT code, with no result: 279 s on 16 vCPUs (AMD EPYC).", "melt and quench of the insulator on the channel with PET-MAD, 10 runs (241 atoms): 1,400 to 1,699 s each on 16 vCPUs (AMD EPYC, Intel Xeon).", "r²SCAN relaxation of the stack in our DFT code, 10 runs (241 atoms): 78 to 253 s each on 16 vCPUs (AMD EPYC, Intel Xeon)."]}